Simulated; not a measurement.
{"formula": "Ti4SbAsN2", "space_group": "P-6m2", "property": "Bader charges", "method": {"name": "r²SCAN, with Bader's analysis of the density", "program": "our DFT code", "known_error": "In our tests on over 100 crystals, our DFT code's and VASP's mean charges of an element differed by 0.01 e in the median, and by about 0.3 e at most, in perchlorates, where our DFT code's match a calculation with all the electrons."}, "notes": ["Sites are numbered by element in the order of the structure's list, and are given only where an element's atoms differ by 0.05 e or more.", "A Bader charge is not an oxidation state: in a salt it's usually smaller, and in an alloy it also counts how the atoms share the space.", "Our own script averages the atoms' charges, and gives any maximum of the density on a bond between two like atoms of a non-metal or metalloid to those atoms.", "Electrons between the atoms, as in an electride, count as an atom's unless the density has a maximum there.", "The values leave out spin–orbit coupling."], "values": {"mean_charges_e": {"Ti": 1.51, "Sb": -0.97, "As": -1.22, "N": -1.92}, "charges_of_unlike_sites_e": {"Ti1": 1.55, "Ti2": 1.47}, "mean_basin_volumes_Å3": {"Ti": 9.4, "Sb": 25.6, "As": 21.4, "N": 12.3}}, "structure": {"cell": {"a": 3.222, "c": 12.157}, "sites": [["Ti", "2g", 0, 0, 0.3492], ["Ti", "2h", "1/3", "2/3", 0.1781], ["Sb", "1a", 0, 0, 0], ["As", "1d", "1/3", "2/3", 0.5], ["N", "2i", "2/3", "1/3", 0.2621]], "relaxed_in": "r²SCAN", "starting_structure": "a calculated one from the Open Quantum Materials Database"}, "ground_state": {"method": "r²SCAN", "program": "our DFT code", "energy_above_hull_meV_per_atom": 114, "magnetic_order": "none"}, "run_times": {"this_property": ["Our DFT code, r²SCAN single point with Bader charges (8 atoms, 900 k-points): 28 s on 4 vCPUs (Intel Xeon)."]}}